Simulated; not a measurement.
{"formula": "C18H6Br2N2O2", "space_group": "P2_1/c", "property": "refractive index and optical absorption", "method": {"name": "r²SCAN+rVV10 by independent particles, moved to HSE06's gap, without excitons, local fields, phonons or spin–orbit coupling", "program": "dft", "known_error": "In our tests on three crystals of molecules or rare-gas atoms the refractive index was 6 to 9% too high, partly because their relaxed cells are denser than the measured ones."}, "notes": ["Local fields, which are strong in a molecule or a molecular ion, would lower the index most along its bonds, and can halve the birefringence, though they hardly changed a carbonate's.", "The onsets rest on HSE06's gap, which is too narrow in such crystals, and leave out excitons, which lower a real edge and so take back much of that error, or reverse it. In our two tests, that gap lay 0.3 and 0.4 eV above the measured edge of absorption.", "Coordinates of k are in the reciprocal axes of the conventional cell."], "caution": "Some of these results are doubtful; see the notes after them.", "structure": {"cell": {"a": 6.859, "b": 7.586, "c": 14.596, "beta": 114.59}, "sites": [["C", "4e", 0.0027, 0.0455, 0.4146], ["C", "4e", 0.0564, 0.1157, 0.3318], ["C", "4e", 0.1722, 0.0879, 0.5078], ["C", "4e", 0.2687, 0.2014, 0.3844], ["C", "4e", 0.3344, 0.6732, 0.4862], ["C", "4e", 0.3386, 0.1821, 0.4892], ["C", "4e", 0.3918, 0.2152, 0.8428], ["C", "4e", 0.4084, 0.654, 0.59], ["C", "4e", 0.4624, 0.7445, 0.9453], ["H", "4e", 0.1786, 0.6228, 0.4365], ["H", "4e", 0.3349, 0.1959, 0.7623], ["H", "4e", 0.4051, 0.7316, 0.8642], ["O", "4e", 0.0492, 0.6002, 0.2583], ["N", "4e", 0.1724, 0.0432, 0.5963], ["Br", "4e", 0.2328, 0.5395, 0.6434]], "relaxed_in": "r²SCAN+rVV10", "starting_structure": "a measured one from the Crystallography Open Database"}, "values": {"refractive_index_at_long_wavelengths": 2.09, "electronic_permittivity": 4.37, "refractive_index_at_589_nm": 2.27, "refractive_index_at_589_nm_by_polarisation": {"along b": 1.98, "at 43° from c": 2.19, "at 19° from a": 2.59}, "birefringence_at_long_wavelengths": 0.47, "birefringence_at_589_nm": 0.611, "abbe_number": null, "onset_of_direct_absorption_at_1_per_μm_eV": 1.93, "onset_above_band_gap_eV": 0.04, "onset_of_direct_absorption_at_10_per_μm_eV": 2.99, "direct_absorption_at_589_nm_per_μm": 1.5, "efficiency_of_an_ideal_solar_cell_0.5_μm_thick_by_direct_absorption_percent": 15.3}, "ground_state": {"method": "r²SCAN+rVV10", "program": "dft", "energy_above_hull_meV_per_atom": 332, "magnetic_order": "none"}, "notes_on_the_results": {"notes": ["Every transition is moved up by 0.65 eV, which makes the least direct gap 1.93 eV, as in HSE06. The band gap in HSE06 is 1.89 eV, and without phonons nothing is absorbed between the two.", "The transition across r²SCAN+rVV10's least direct gap, at the zone-boundary point k = (0.5, 0.5, −0.5), is weak: its Kane energy 2|p|²/m is 0.05 eV, as a mean over polarisations. Several states lie at each end, and the Kane energy is summed over those at one end. The first transition at that point whose mean Kane energy is 1 eV or more lies 1.26 eV higher.", "Some polarisation reaches 1 per μm at 1.93 eV, and each has done so by 2.43 eV. But they don't all reach it at once until 2.96 eV.", "Up to 9 eV, the mean ε₂, smoothed by 0.1 eV, has peaks of 9.1 at 3.4 eV, 3.8 at 4.7 eV, 2.8 at 6.0 eV and 1.8 at 7.3 eV.", "Light of 589 nm lies above the direct gap, so the index there is the real part of a complex one, which we haven't tested and which can change fast with the wavelength. The mean index rises by 0.1573 from 656 to 486 nm, for an Abbe number of 8.1, which doesn't count, since the crystal absorbs at or near those wavelengths.", "Sunlight (AM1.5G) offers 17.2 mA/cm² above the band gap of 1.89 eV, of which a film 500 nm thick on a mirror, with no reflection at its front, absorbs 10.5. With only the radiative loss of a perfect absorber with that gap, a film's efficiency would be 15.3%.", "The remaining notes are on the crystal's structure and ground state.", "In our tests on crystals of molecules, so narrow a gap in r²SCAN+rVV10 was typically 25 to 40% narrower than HSE06's, which may itself be too narrow."]}, "run_times": {"this_property": ["HSE06 single point with band energies (60 atoms, 18 k-points, bands at 6 k-points): 96 s on 32 vCPUs (Intel Xeon).", "r²SCAN+rVV10 single point with independent-particle optics (60 atoms, 24 k-points, 272 bands, k·p interpolation between the k-points): 45 s on 16 vCPUs (AMD EPYC).", "r²SCAN+rVV10 single point with independent-particle optics (60 atoms, 24 k-points, 1 k-point for the optics, 74 empty bands): 30 s on 16 vCPUs (AMD EPYC).", "Together these used 71 vCPU-minutes."]}}